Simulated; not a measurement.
{"formula": "InGaP2", "space_group": "R3m", "property": "point defect", "of": {"defect": "Mg on In's site"}, "method": {"name": "r²SCAN supercell at one k-point, searched from several starting structures in PBEsol, corrected for its size, and set against HSE06's band edges", "program": "VASP 6.6.1, with our DFT code for the band edges and the permittivity, and pydefect 0.10.1 for the correction", "known_error": "Twenty-four acceptors' levels were 0.26 eV from measured ones on average, and mostly too deep; formation energies were 0.5 eV off for Schottky and Frenkel pairs, nearly all in halides, and a like calculation of neutral oxygen vacancies was 0.8 eV off."}, "notes": ["Charges from +1 to −1 were calculated, in a supercell of 48 atoms whose images lie 10.6 Å apart. There, at one mean-value k-point, away from Γ, VASP relaxed eight defect structures with PBEsol, and then, with r²SCAN, the best at each charge that the defect held. A relaxation stops, often at its first step in the second functional, once it is predicted to gain under 4 meV more in the first or 8 meV in the second, and that gain is counted. One that runs out of steps may have up to 50 meV left. The size correction (after Kumagai and Oba) uses a static permittivity of 12.2 to 12.4 by axis.", "Only the nearest neighbours are listed, so longer bonds may be left out."], "caution": "Some of these results are doubtful; see the notes after them.", "structure": {"cell": {"a": 4.014, "c": 19.761}, "sites": [["In", "3a", 0, 0, 0], ["Ga", "3a", 0, 0, 0.4997], ["P", "3a", 0, 0, 0.1293], ["P", "3a", 0, 0, 0.6187]], "relaxed_in": "r²SCAN", "starting_structure": "a calculated one from the Materials Project"}, "values": {"host_band_gap_eV": 1.49, "stable_charges": [0, -1], "transition_levels": [{"charges": "0/-1", "above_valence_band_eV": 0.04, "below_conduction_band_eV": 1.45, "kind": "shallow acceptor"}], "formation_energy_with_fermi_level_at_valence_band_top_eV": {"0": 1.15, "-1": 1.19}, "formation_energy_with_fermi_level_in_mid_gap_eV": 0.44, "growth_for_these_energies": {"favours_the_defect": "most", "chemical_potentials_from_elements_at_0_K_eV": {"Mg": -1.25, "In": -0.57}, "in_equilibrium_with": ["the phases into which the crystal would decompose, in its place", "solid InP from the Materials Project", "solid Mg₃P₂ from the Materials Project", "solid MgP₄ from the Materials Project"]}}, "ground_state": {"method": "r²SCAN", "program": "our DFT code", "energy_above_hull_meV_per_atom": 42, "magnetic_order": "none"}, "notes_on_the_results": {"notes": ["Aligned by the mean electrostatic potential, HSE06's valence-band top lies 0.25 eV below r²SCAN's, and its conduction-band bottom 0.17 eV above r²SCAN's, whose gap is 1.07 eV with the supercell's settings. Unless it is said below, a deep level stays put while those edges move, so its depth changes by that edge's shift.", "The level (0/−1) is shallow: no deeper state of its hole was found by a search that began in PBEsol, and a hydrogen-like model with a calculated band mass of 0.44 free-electron masses binds it by roughly 0.039 eV.", "At a charge of −1, it has 4 P at 2.46 to 2.51 Å, where In had 4 P at 2.50 to 2.55 Å.", "These energies put the crystal 42 meV per atom above its competing phases of other formulas, so it is taken as level with them, which narrows the chemical potentials' range or fixes them.", "With the Fermi level less than 0.30 eV below the conduction-band bottom its energy is below zero, so it would form until it had pushed the Fermi level back.", "The remaining notes are on the crystal's structure and ground state.", "Another structure of this formula, one from Alexandria in space group I-42d, lies 30 meV per atom below the crystal.", "At its size, the gap in r²SCAN is typically 20 to 40% too narrow, by our tests, and can be under half the real one."]}, "run_times": {"this_property": ["Our DFT code, r²SCAN single point (4 atoms, 108 k-points): 6 s on 4 vCPUs (AMD EPYC).", "Our DFT code, HSE06 single point with band energies (4 atoms, 196 k-points, bands at 1 k-point): 26 s on 16 vCPUs (AMD EPYC).", "Our DFT code, r²SCAN single point with band energies (4 atoms, 196 k-points, bands at 4 k-points): 5 s on 4 vCPUs (AMD EPYC).", "Our DFT code, r²SCAN DFPT Γ-point phonons, permittivity and Born charges with their ground state (4 atoms, 256 k-points, 864-point k-mesh for the density and further k-points of its own for the field's response): 25 s on 16 vCPUs (AMD EPYC).", "pydefect, finite-size charge corrections, 7 runs: 2 to 3 s each on 4 vCPUs (AMD EPYC), summing to 17 s.", "Its runs, timed or not, include those on the perfect crystal, and any on an element, but not those behind its hull of competing phases."]}}